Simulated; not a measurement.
{"film": "amorphous In–Ga oxide (In:Ga = 1:1)", "defect": "an oxygen vacancy", "method": "Plane-wave PAW DFT in VASP 6.6.1, with the potentials In_d, Ga_d_GW, Zn, O and H, at 450 eV, in a periodic amorphous cell of about 72 metal atoms, made self-consistent at the one k-point (¼, ¼, ¼). Each run begins with a rough one in PBEsol, which in a charged cell gives a BRMIX warning, as it starts from neutral atoms. Every run is a single point at a structure that r²SCAN relaxed in our DFT code, in a cell that a learned potential had quenched. A defect's structure is a minimum from a search about one site. It needn't be the lowest there, nor its charge the stable one. The cell has one defect for about 100 O, and a uniform background cancels any charge. Its O are matched to the perfect film's by the least movement, which also names any vacant site, and a distance from the defect is from the nearest of that site and its H. r²SCAN and LAK are meta-GGAs, and HSE06 is a screened hybrid. A shift is a core electron's binding energy, as XPS sees it, less its element's mean in the perfect cell. An initial-state shift has no hole, and is that of the depth of r²SCAN's 1s level, for the metals too. A shift with the hole comes from the cost in total energy of taking an electron from one atom's O 1s, In 3d, Ga 2p or Zn 2p shell and out of the cell, while the valence electrons relax, without spin, and the atoms and the other core electrons are held. That cost less the 1s level's depth is set against its mean over eight O, or two atoms of that metal, drawn at random from the perfect cell, and the difference is added to the initial-state shift. A defect's cell is aligned with the perfect one on the levels of the half of the atoms that lie furthest from the defect. The atoms described are any hydroxyl's O, the nearest metal to any H on metal and, where electrons are trapped, the nearby metal or pair of metals whose spheres gain most s electrons in r²SCAN. Beside an H, those must also match the metals that hold the electrons in our DFT code. If that leaves no O or no metal, the most changed one is added, which is that within 4 Å whose 1s level the defect moves most, up or down. In, Ga and Zn count as bonded to O within 2.65, 2.35 and 2.5 Å, and to H within 2.45, 2.2 and 2.25, and H to O within 1.3.", "film's_making": "The film is modelled by 8 cubic, periodic and stoichiometric cells of 180 atoms, with no surface and no hydrogen of their own. A learned potential cooled each from a melt, at 10 K/ps from 1,900 to 700 K, at no pressure. r²SCAN relaxed the cells to zero pressure, though a cube keeps a shear stress of about 1 GPa, and aged them: it put a vacancy (neutral, and +2) or a proton at each O, or a hydride beside each metal atom, relaxed, undid that and relaxed again, and kept any form that was over 0.04 eV lower with no O–O or metal–metal bond. A wider search can still find lower ones. A sputtered or ALD film isn't made so, and its structure may differ.", "known_errors": "An initial-state shift can have the wrong sign beside a defect: in our first 450 or so defects, r²SCAN's hole added 0.4 to 1.0 eV at a hydroxyl, and took 0.3 to 1.0 eV from a metal with trapped electrons, 0.2 ± 0.1 from a hydride's metal and 0.1 ± 0.2 from an O beside a vacancy. Beside a charged defect that was alone, with no free carriers, the shifts would be roughly 0.2 eV higher for each positive charge and lower for each negative one, which can be 100% of them, and that isn't added. The few drawn atoms leave the zero of the shifts with a hole unsure by about 0.04 eV, or 8% of a shift of 0.5 eV. In five defects' cells, a cutoff of 600 eV or four k-points moved r²SCAN's shifts by at most 0.01 eV, or 2% of their mean size. Between gases, such shifts were within about 5% of those of PySCF with all electrons, though each metal had only two or three gases. No larger cell was tried, and no second code has repeated a film.", "lab_check": "Against hydroxyls' measured O 1s shifts in eight crystalline hydroxides and oxyhydroxides, r²SCAN's were 14% (0.16 eV) off on average, mostly too small, which passes our bar of 25%. LAK's and HSE06's were 12% off. In amorphous InGaZnO₄, ZnGa₂O₄ and ZnAl₂O₄, seven separations of O 1s from a metal's line, less the same in that metal's own oxide, were 92% (0.23 eV) off in r²SCAN, which misses that bar, though the sources themselves scatter by 0.1 to 0.3 eV. The shifts of metal–metal bonds in GaSe and InSe had the right sign and were 33% too small, but are too few for a test. No shift at a vacancy or a hydride was checked.", "series": "XPS shifts: oxygen vacancies in amorphous In–Ga oxide (In:Ga = 1:1)", "cell": {"name": "cell 2, site 105", "atoms_with_no_defect": "In36 Ga36 O108", "side_Å": 13.21, "film's_density_g/cm³": 6.02}, "charge": "+2", "metals_about_the_vacant_site_in_the_perfect_film": "InGa2", "atoms_within_4_Å_of_the_defect_or_described_below,_by_their_numbers_in_this_cell,_xyz_in_Å": "the vacant site: 0.00 0.00 0.00; O 91: 0.75 -1.67 -0.54; O 140: -0.95 1.62 1.11; Ga 52: 0.86 1.66 1.42; Ga 42: 0.00 1.78 -1.53; O 161: 1.48 1.97 -0.32; Ga 67: 2.22 -1.14 0.58; O 135: 1.94 0.24 1.90; Ga 60: 0.71 -1.34 -2.37; O 128: 0.68 0.52 -2.80; O 117: -1.86 1.57 -1.71; In 29: -2.33 0.21 2.02; O 167: 1.46 -2.33 1.91; O 164: -2.34 -1.07 -2.19; O 127: 3.33 -0.33 -0.66; O 143: -1.39 -1.96 2.42; In 12: 0.02 -3.43 0.57; O 147: -1.96 -3.03 0.01; Ga 43: -3.35 0.23 -1.39; O 79: -3.62 0.52 0.43", "about_this_form": ["The perfect film here is a lower form of the cell, to which the search for this defect led, though the drawn atoms are the first form's."], "atoms": [{"line": "O 1s of atom 140", "is": "the most changed O within 4 Å", "neighbours_(and_how_many_O_each_metal_has)": "Ga at 1.83 Å (4 O), In at 2.14 Å (4 O), In at 2.17 Å (6 O)", "from_the_defect_Å": 2.18, "in_the_perfect_film": "Ga at 1.82 Å (4 O), In at 2.04 Å (4 O), In at 2.16 Å (5 O)", "moved_from_there_Å": 0.48, "initial-state_shift_in_r²SCAN_eV": 0.52, "of_which_the_change_from_the_perfect_film_eV": 0.51, "shift_with_the_hole_eV": {"r²SCAN": 0.48, "LAK": 0.49, "HSE06": 0.49}}, {"line": "Ga 2p of atom 42", "is": "the most changed metal within 4 Å", "neighbours": "O at 1.84, 1.88, 1.91 and 1.93 Å; nearest metal Ga at 2.95 Å", "from_the_defect_Å": 2.35, "in_the_perfect_film": "O at 1.93, 1.94, 1.97, 1.98 and 2.11 Å; nearest metal Ga at 2.95 Å", "moved_from_there_Å": 0.37, "initial-state_shift_in_r²SCAN_eV": 0.56, "of_which_the_change_from_the_perfect_film_eV": 0.38, "shift_with_the_hole_eV": {"r²SCAN": 0.56, "LAK": 0.57, "HSE06": 0.61}}], "other_atoms_within_4_Å": {"columns": "the atom (and its neighbours), its distance from the defect in Å, its initial-state shift in r²SCAN, and the change in that from the perfect film, in eV", "rows": ["O 91 (InGa2, was In2Ga2) 1.91 0.31 0.07", "Ga 52 (4 O) 2.35 0.07 0.17", "O 161 (In2Ga2) 2.48 0.43 0.42", "Ga 67 (5 O) 2.57 0.21 0.27", "O 135 (In2Ga2) 2.73 0.33 0.22", "Ga 60 (4 O) 2.81 0.52 0.08", "O 128 (Ga3) 2.93 0.91 0.24", "O 117 (Ga3) 2.98 0.29 0.43", "In 29 (6 O, was 5 O) 3.09 0.46 0.18", "O 167 (In2Ga2) 3.34 0.47 0.15", "O 164 (InGa2) 3.37 -0.43 0.12", "O 127 (In2Ga) 3.41 -0.05 0.20", "O 143 (InGa2) 3.41 0.12 -0.14", "In 12 (5 O) 3.47 0.40 0.03", "O 147 (In2Ga) 3.60 -0.05 -0.09", "Ga 43 (5 O) 3.64 0.15 0.25", "O 79 (In2Ga) 3.69 0.22 0.27"]}, "initial-state_shifts_in_r²SCAN_of_the_cell's_107_O": {"mean_change_from_the_perfect_film_of_the_12_within_4_Å_eV": 0.2, "greatest_eV": {"here": 0.95, "at_the_same_sites_in_the_perfect_film": 0.78}, "number_over_+0.8_eV": {"here": 2, "at_the_same_sites_in_the_perfect_film": 0}}, "rough_addition_to_the_shifts_beside_the_defect_if_it_were_alone,_with_no_background_or_free_carriers,_as_a_point_charge_in_the_film's_calculated_static_permittivity_eV": 0.39, "mean_seconds_for_one_hole_on_16_vCPUs,_with_the_last_two_starting_from_r²SCAN's_orbitals": {"the start in PBEsol": 304, "r²SCAN": 494, "LAK": 676, "HSE06": 3118}, "run_times": ["r²SCAN ground state, with core levels and field gradients, in VASP, 2 runs (179 to 180 atoms): 695 to 965 s each on 16 vCPUs (AMD EPYC).", "single points with a core hole in r²SCAN, then LAK, then HSE06, in VASP, 2 runs (179 atoms): 4,078 to 5,113 s each on 16 vCPUs (Intel Xeon).", "LAK ground state, with core levels and field gradients, in VASP (179 atoms): 1,140 s on 16 vCPUs (AMD EPYC).", "HSE06 ground state, with core levels and field gradients, in VASP (179 atoms): 3,084 s on 16 vCPUs (Intel Xeon)."]}